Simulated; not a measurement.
{"formula": "ZrTiO4", "space_group": "P2/c", "property": "relaxed structure and formation energy", "method": {"name": "r²SCAN", "program": "dft", "known_error": "On oxides and halides in our tests, it missed measured formation enthalpies by 0.07 eV per atom and volumes by 1% on average. Its competing phases and elements may have used one too. Put on one zero, their energies agreed within 0.13 meV per atom in nine of ten, but about one magnetic run in fifty ended in another state."}, "notes": ["A learned potential took the relaxation's first steps, and DFT finished it. No distortion of lower symmetry was looked for, except any that an order of spins or orbitals brings, so the crystal may be unstable against one.", "The hull is built from a list of measured and predicted phases of these elements, in the same method. Most of those were relaxed by a learned potential and then loosely by DFT, which in a few left the potential's cell as it was.", "In our tests the cohesive energies of 22 transition metals missed by 0.4 eV per atom on average, and a compound carries its elements' errors in proportion.", "A label such as O1 counts that element's sites, in the structure's order.", "The formation energy is relative to ω-Zr (lower in r²SCAN than its usual form), ω-Ti (lower in r²SCAN than its usual form) and O₂ molecules.", "In a wide-gap oxide of Ti, V, Nb, Ta, Mo or W, the gap in r²SCAN is typically 0 to 15% below the measured edge of absorption, by our tests."], "values": {"formation_energy_eV_per_atom": -3.529, "energy_above_hull_meV_per_atom": 5, "cohesive_energy_eV_per_atom": 7.15, "band_gap_eV": 3.49, "gap_is_direct": false, "least_direct_gap_eV": 3.8, "density_g_per_cm3": 5.3, "volume_Å3_per_atom": 10.6, "magnetic_order": "none", "dimensions_of_bonding": 3, "is_polar": false, "nearest_neighbours_Å": {"Ti–O": 1.85, "Zr–O": 2.12}, "neighbours": {"Zr": "8 O at 2.12 to 2.36 Å", "Ti": "6 O (2 at 1.85, 2 at 1.95 and 2 at 2.12 Å)", "O1": "1 Ti at 1.85 Å and 2 Zr at 2.12 and 2.22 Å", "O2": "2 Ti at 1.95 and 2.12 Å and 2 Zr at 2.17 and 2.36 Å"}, "shortest_distances_of_other_pairs_Å": {"Ti–Ti": 3.23, "Zr–Ti": 3.3, "Zr–Zr": 3.52}, "lowest_mixture_of_other_formulas": [{"formula": "TiO2", "space_group": "I4_1/amd", "share_of_atoms": 0.5, "formation_energy_eV_per_atom": -3.326, "structure_is_from": "the Materials Project"}, {"formula": "ZrO2", "space_group": "P2_1/c", "share_of_atoms": 0.5, "formation_energy_eV_per_atom": -3.742, "structure_is_from": "the Materials Project"}], "energy_above_that_mixture_meV_per_atom": 5}, "measured": ["Measured on ZrTiO4 (alloy, Pbcn): band gap 3.65 eV (diffuse reflectance at room temperature).", "Measured on ZrTiO4 (orthorhombic, Pbcn): density 5.06 g/cm³.", "Measured on ZrTiO4 (orthorhombic, Pbcn): density 5.15 g/cm³ (theoretical density from unit cell).", "Measured on ZrTiO4 (Pbcn): formation enthalpy -2024.1 kJ/mol (298 K).", "Measured on ZrTiO4 (Pbcn): formation enthalpy -2024.1 kJ/mol, or -3.4964 eV/atom (298 K).", "Measured on ZrTiO4 (orthorhombic alpha-PbO2 type, disordered, Pbcn): formation enthalpy -2015 kJ/mol (powder, 298 K, oxide-melt solution calorimetry with tabulated oxide enthalpies)."], "structure": {"cell": {"a": 4.901, "b": 5.186, "c": 5.047, "beta": 97.34}, "sites": [["Zr", "2e", 0, 0.237, 0.25], ["Ti", "2f", 0.5, 0.6948, 0.25], ["O", "4g", 0.239, 0.0776, 0.5915], ["O", "4g", 0.2558, 0.4355, 0.9941]], "relaxed_in": "r²SCAN", "before_relaxation": {"source": "a calculated one from the Alexandria database", "space_group": "P2/c", "cell": {"a": 4.954, "b": 5.231, "c": 5.105, "beta": 97.57}, "sites": [["Zr", "2e", 0, 0.2373, 0.25], ["Ti", "2f", 0.5, 0.6942, 0.25], ["O", "4g", 0.239, 0.0769, 0.594], ["O", "4g", 0.2558, 0.4371, 0.9921]]}}, "notes_on_the_results": {"notes": ["Through its 8 O, Zr shares edges with 4 Zr and 4 Ti, and corners with 4 Ti. Through its 6 O, Ti shares edges with 4 Zr and 2 Ti, and corners with 4 Zr.", "The TiO₂ in the mixture lies 14 meV per atom below its usual form, which is in space group P4_2/mnm (COD 9001681).", "Another structure of this formula, one from the Materials Project in space group P1, lies 17 meV per atom above the crystal.", "The relaxed crystal is itself among the listed phases, one from Alexandria.", "No moments survive from a start with parallel spins.", "The band gap is indirect, from Γ to a point near k = (0.41, 0.5, 0.41). The least direct gap lies at Γ. Here k is in the reciprocal axes of the conventional cell."]}, "run_times": {"relaxation_and_ground_state": ["The learned potential PET-MAD, first guess at the structure, which DFT may not use (12 atoms): 12 s on 4 vCPUs (AMD EPYC).", "r²SCAN single point, 2 runs (12 atoms): 7 s (90 k-points, spin-polarised) and 8 s (300 k-points) on 4 vCPUs (AMD EPYC).", "r²SCAN relaxation (12 atoms, 90 k-points, 6 steps): 7 s on 4 vCPUs (AMD EPYC).", "r²SCAN single point with band energies (12 atoms, 90 k-points, bands at 162 k-points): 9 s on 16 vCPUs (AMD EPYC).", "r²SCAN single point with band energies (12 atoms, 90 k-points, bands at 38 k-points): 4 s on 4 vCPUs (AMD EPYC).", "Together these used 4.9 vCPU-minutes."]}}